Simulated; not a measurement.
{"material": "amorphous SiO₂/largely crystalline HfO₂ with an oxide layer of 75% Y and 25% Eu", "family": "dipole layers between amorphous silica and largely crystalline hafnia", "design": {"dopant": "Y", "codopant": "Eu", "share": 25}, "added_cations_1e14_per_cm2": {"Eu": 1.81, "Y": 5.44}, "method": "Learned potentials made this structure. NEP89 quenched the two films, and PET-MAD relaxed them, and then, with every mass set to 25 u, melted the middle of the stack at 5000 K, held it at 3200 K for 4.5 ps, cooled it to 1400 K in 9 ps and then to 100 K, and relaxed it. r²SCAN in VASP at 420 eV (PAW, Γ point, dipole correction) then relaxed it for up to 12 steps, towards 0.12 eV/Å. Atoms tagged 0 stayed where the potentials put them, and those tagged 2 moved as one body. A threshold shift is the vacuum step of a blank, which is the same stack with a layer of HfO₂, less this stack's. The learned potential is poor for open 4f shells, so it melted Y in place of Eu, and only the DFT relaxation tells the two apart. There Eu is trivalent, with its 4f electrons held in the core, so their levels are left out of the gap. Our DFT code has no PAW file of Eu, Gd or Yb with 4f in the core, so VASP calculated these cells. The undoped ones are our DFT code's.", "check_against_measurements": "This method missed its check: for six elements, differences between mean shifts were 0.32 V off, where 0.25 was allowed and predicting no change gives 0.44. That supports a large change's direction, and not its size. The other quantities are unchecked. No measured shift was compared for Eu. Measured with Y alone, in other stacks: −0.14 V for 0.1 nm of its oxide, and −0.22 V for 0.7 nm (Zheng et al., IEEE Transactions on Electron Devices, 2022).", "limits": "There is no silicon channel, gate metal or fixed charge, and the layer was put at the interface by hand. The potentials have no explicit long-range electrostatics. PET-MAD's energies favour large dipoles more than r²SCAN's do, so it probably exaggerates differences between layers. The slab's free faces can set its gap. The melt's height is fixed by an assumed volume for each oxide, which the added thickness mostly repeats.", "note": "This is one small glass. Its step scatters from glass to glass by 0.6 to 1.2 V, depending on the layer, so only the mean of many is a prediction. A state's shares are of its weight inside VASP's PAW spheres, and another division would give other shares.", "zero_of_the_shifts": "The blank only adds HfO₂ to HfO₂, which should shift nothing, yet its vacuum step lies 0.26 ± 0.05 V from that of the stack with no layer, for an unknown cause. So the zero of these shifts is unsure by about that much, and those from the blank were mostly more negative than the measured ones.", "threshold_shift_of_all_cells_V": {"mean": -0.601, "standard_error": 0.073, "cells": 128, "mean_from_the_stack_with_no_layer": -0.336}, "r2SCAN": {"vacuum_step_hafnia_less_silica_eV": -1.412, "slab_gap_eV": 4.27, "highest_filled_state_shares": {"O": 0.85, "Si": 0.01, "Hf": 0.0, "Y": 0.0, "Eu": 0.13}, "lowest_empty_state_shares": {"O": 0.15, "Si": 0.0, "Hf": 0.79, "Y": 0.05, "Eu": 0.01}, "threshold_shift_V": -0.278, "largest_force_left_eV_per_angstrom": 0.113, "dopants": {"Eu": {"effective_coordination_number": 4.89, "oxygen_bond_angstrom": 2.266, "share_of_its_oxygens_on_Si": 0.82, "share_of_its_oxygens_on_Hf": 0.18}, "Y": {"effective_coordination_number": 5.05, "oxygen_bond_angstrom": 2.242, "share_of_its_oxygens_on_Si": 0.32, "share_of_its_oxygens_on_Hf": 0.72}}, "Si_O_Si_bridges": 42, "oxygens_on_one_Si": 12, "O_O_bonds": 0}, "structure_from_the_learned_potentials": {"cell_angstrom": [10.5, 10.5, 29.0], "elements": "O O O O O O O O O Si O O Si Si O Si Si Si O O O O O O O Si O O O O O Si O O O O O O O O O O Si Si Si O Si O O O Si O O O Si Si O O Si Si Si O Si O Si Si O O Si O Si Si O Hf O O O O O O O Hf Hf O O O Hf Hf O Hf O O O Hf Hf O Hf O O O Hf O O O O O O Hf O O O O Hf O O Hf O Hf Hf O O O O Hf O Hf O O O O O Hf O Hf Hf O Hf Hf O Hf O Hf O O Y Eu O O O Eu O O O O Y Y O O O Y O Y Y O", "tags": "10010001001010111010110111011000110111100011001000000010111011111011000022212112122111212112221111111212121121222111112212211211122222122122212211111111111111111111", "positions_angstrom": [[2.019, 1.646, 10.578], [7.977, 2.748, 6.839], [0.426, 9.484, 7.422], [2.099, 7.693, 11.506], [2.584, 2.646, 5.712], [4.185, 0.449, 6.173], [9.515, 9.741, 5.235], [1.734, 5.662, 9.914], [2.039, 4.202, 7.738], [7.746, 1.691, 8.035], [2.362, 9.798, 9.703], [6.371, 1.012, 7.578], [2.808, 0.849, 9.353], [0.568, 9.525, 5.795], [5.313, 5.711, 11.098], [5.46, 5.653, 9.514], [1.691, 6.09, 11.472], [9.56, 9.828, 8.209], [6.811, 9.268, 10.319], [1.297, 8.131, 5.298], [8.645, 6.2, 10.066], [4.41, 1.104, 9.454], [8.597, 4.931, 5.598], [9.396, 8.133, 11.871], [7.147, 1.967, 9.579], [1.61, 0.917, 11.979], [0.085, 3.268, 6.21], [8.148, 6.013, 12.643], [7.981, 3.247, 12.173], [8.351, 9.051, 7.454], [9.152, 0.88, 8.039], [5.559, 10.349, 6.831], [3.645, 3.718, 14.612], [0.124, 5.899, 11.878], [2.138, 6.81, 7.474], [4.405, 8.665, 10.641], [9.701, 9.493, 9.755], [5.846, 0.765, 11.643], [1.184, 2.035, 13.089], [9.245, 4.48, 8.182], [2.243, 1.184, 7.864], [7.773, 6.522, 7.549], [9.192, 6.557, 11.539], [9.768, 7.592, 16.258], [9.147, 3.828, 6.674], [1.614, 5.299, 5.415], [5.662, 1.779, 10.347], [8.038, 7.598, 5.212], [1.598, 0.23, 5.462], [6.657, 4.666, 8.809], [1.607, 3.85, 6.22], [4.051, 5.562, 8.732], [10.165, 6.702, 6.578], [6.602, 9.758, 5.691], [6.668, 9.893, 11.834], [1.216, 6.734, 6.138], [9.664, 9.257, 19.945], [6.5, 4.628, 13.962], [5.569, 8.62, 9.479], [2.69, 1.112, 6.295], [7.922, 4.487, 13.195], [2.463, 5.144, 12.526], [9.505, 9.623, 11.326], [5.977, 7.139, 9.117], [2.894, 9.028, 11.044], [8.066, 5.465, 8.729], [5.019, 3.076, 10.969], [8.262, 10.467, 11.996], [8.619, 6.443, 6.176], [5.19, 9.317, 8.063], [2.451, 5.576, 8.486], [8.099, 9.102, 5.842], [5.724, 3.957, 21.97], [4.255, 7.458, 23.358], [2.959, 2.211, 23.733], [2.331, 5.662, 16.344], [5.401, 9.208, 23.783], [7.228, 5.596, 20.134], [9.702, 2.147, 19.812], [8.254, 3.959, 21.78], [8.404, 1.534, 15.144], [6.841, 5.708, 22.261], [1.59, 2.211, 22.258], [4.545, 0.406, 18.049], [10.079, 6.011, 16.444], [1.881, 5.668, 20.042], [1.591, 9.21, 22.256], [0.786, 5.509, 18.166], [0.152, 2.208, 23.784], [3.245, 0.458, 19.646], [4.16, 7.816, 17.776], [2.96, 9.212, 23.73], [2.958, 5.714, 23.732], [4.254, 0.458, 23.36], [8.595, 3.952, 19.693], [4.358, 9.168, 19.922], [3.285, 3.988, 19.667], [1.835, 9.228, 20.09], [4.419, 5.786, 19.672], [4.224, 6.833, 14.854], [5.716, 9.223, 18.289], [3.004, 7.46, 21.773], [0.584, 8.587, 16.083], [5.399, 5.707, 23.783], [1.839, 2.147, 20.08], [8.209, 5.71, 23.737], [7.184, 2.227, 20.109], [4.232, 5.064, 15.899], [0.474, 3.96, 21.971], [7.095, 9.3, 20.089], [0.475, 7.46, 21.97], [0.153, 9.209, 23.783], [9.505, 7.459, 23.363], [6.844, 7.434, 18.418], [9.936, 3.882, 18.123], [6.044, 5.587, 18.395], [7.35, 3.926, 18.042], [0.523, 9.315, 18.443], [4.253, 3.957, 23.361], [8.255, 0.459, 21.779], [9.68, 5.929, 19.46], [8.211, 2.211, 23.738], [8.256, 7.458, 21.779], [0.663, 2.15, 18.3], [4.34, 2.269, 19.878], [6.842, 2.21, 22.263], [1.825, 0.396, 18.11], [4.609, 4.073, 17.776], [7.189, 0.394, 18.065], [3.004, 0.46, 21.774], [5.726, 0.46, 21.971], [9.507, 0.458, 23.362], [0.476, 0.459, 21.967], [1.59, 5.711, 22.257], [3.18, 7.506, 19.627], [5.401, 2.208, 23.788], [6.842, 9.209, 22.26], [8.473, 0.484, 19.68], [5.728, 7.458, 21.97], [9.504, 3.959, 23.365], [8.21, 9.212, 23.736], [8.417, 7.547, 19.667], [3.002, 3.96, 21.776], [0.152, 5.71, 23.786], [8.924, 3.55, 16.172], [9.202, 1.821, 13.132], [1.946, 3.82, 18.193], [0.14, 0.136, 11.915], [6.258, 9.142, 16.266], [4.658, 4.369, 12.539], [1.584, 7.495, 18.214], [9.781, 0.456, 17.88], [9.293, 8.19, 17.746], [0.484, 2.786, 16.104], [8.224, 10.168, 16.245], [6.404, 7.522, 14.758], [9.295, 4.088, 14.115], [6.36, 8.961, 13.077], [2.666, 10.174, 12.248], [2.719, 7.809, 16.13], [6.08, 5.829, 16.407], [1.469, 3.828, 14.428], [5.808, 2.175, 18.344], [8.608, 8.046, 15.243]]}, "structure_after_r2SCAN": {"cell_angstrom": [10.5, 10.5, 29.0], "elements": "O O O O O O O O O Si O O Si Si O Si Si Si O O O O O O O Si O O O O O Si O O O O O O O O O O Si Si Si O Si O O O Si O O O Si Si O O Si Si Si O Si O Si Si O O Si O Si Si O Hf O O O O O O O Hf Hf O O O Hf Hf O Hf O O O Hf Hf O Hf O O O Hf O O O O O O Hf O O O O Hf O O Hf O Hf Hf O O O O Hf O Hf O O O O O Hf O Hf Hf O Hf Hf O Hf O Hf O O Y Eu O O O Eu O O O O Y Y O O O Y O Y Y O", "tags": "10010001001010111010110111011000110111100011001000000010111011111011000022212112122111212112221111111212121121222111112212211211122222122122212211111111111111111111", "positions_angstrom": [[2.044, 1.616, 10.511], [7.977, 2.748, 6.839], [0.426, 9.484, 7.422], [2.086, 7.712, 11.54], [2.584, 2.646, 5.712], [4.185, 0.449, 6.173], [9.515, 9.741, 5.235], [1.725, 5.686, 9.916], [2.039, 4.202, 7.738], [7.746, 1.691, 8.035], [2.357, 9.737, 9.668], [6.371, 1.012, 7.578], [2.818, 0.781, 9.318], [0.568, 9.525, 5.795], [5.41, 5.76, 11.078], [5.476, 5.662, 9.486], [1.648, 6.123, 11.47], [9.56, 9.828, 8.209], [6.786, 9.395, 10.248], [1.297, 8.131, 5.298], [8.617, 6.194, 10.089], [4.428, 0.944, 9.426], [8.597, 4.931, 5.598], [9.314, 8.188, 11.862], [7.177, 1.972, 9.556], [1.699, 0.928, 11.95], [0.085, 3.268, 6.21], [8.057, 6.11, 12.69], [7.966, 3.415, 11.957], [8.351, 9.051, 7.454], [9.152, 0.88, 8.039], [5.559, 10.349, 6.831], [3.955, 3.539, 14.415], [0.08, 5.965, 11.885], [2.138, 6.81, 7.474], [4.414, 8.605, 10.626], [9.769, 9.482, 9.743], [5.873, 0.934, 11.606], [1.324, 2.105, 12.991], [9.245, 4.48, 8.182], [2.243, 1.184, 7.864], [7.773, 6.522, 7.549], [9.136, 6.606, 11.556], [10.353, 7.533, 15.909], [9.147, 3.828, 6.674], [1.614, 5.299, 5.415], [5.647, 1.785, 10.198], [8.038, 7.598, 5.212], [1.598, 0.23, 5.462], [6.657, 4.666, 8.809], [1.607, 3.85, 6.22], [4.051, 5.562, 8.732], [10.165, 6.702, 6.578], [6.602, 9.758, 5.691], [6.726, 10.06, 11.748], [1.216, 6.734, 6.138], [10.249, 9.194, 19.584], [6.398, 4.469, 13.848], [5.577, 8.627, 9.468], [2.69, 1.112, 6.295], [7.846, 4.515, 13.112], [2.453, 5.168, 12.498], [9.559, 9.66, 11.303], [6.001, 7.152, 9.096], [2.916, 9.007, 11.018], [8.066, 5.465, 8.729], [4.92, 3.15, 10.503], [8.33, 10.608, 11.84], [8.619, 6.443, 6.176], [5.19, 9.317, 8.063], [2.451, 5.576, 8.486], [8.099, 9.102, 5.842], [6.328, 3.9, 21.6], [4.858, 7.401, 22.987], [3.562, 2.154, 23.362], [2.934, 5.521, 16.003], [6.004, 9.15, 23.413], [7.789, 5.525, 19.78], [10.264, 2.083, 19.457], [8.857, 3.902, 21.41], [8.752, 1.533, 14.945], [7.444, 5.65, 21.891], [2.193, 2.154, 21.887], [5.114, 0.333, 17.732], [10.723, 5.954, 16.079], [2.458, 5.598, 19.694], [2.195, 9.152, 21.885], [1.35, 5.452, 17.877], [0.756, 2.15, 23.414], [3.811, 0.404, 19.293], [4.748, 7.743, 17.454], [3.563, 9.155, 23.36], [3.561, 5.657, 23.361], [4.858, 0.4, 22.99], [9.144, 3.898, 19.372], [4.932, 9.106, 19.589], [3.85, 3.921, 19.299], [2.421, 9.168, 19.726], [4.975, 5.723, 19.32], [4.764, 6.733, 14.537], [6.295, 9.167, 17.989], [3.608, 7.402, 21.403], [1.167, 8.537, 15.768], [6.002, 5.65, 23.413], [2.426, 2.1, 19.738], [8.812, 5.653, 23.366], [7.764, 2.173, 19.76], [4.924, 4.935, 15.474], [1.078, 3.903, 21.601], [7.684, 9.253, 19.75], [1.079, 7.403, 21.6], [0.756, 9.152, 23.413], [10.108, 7.402, 22.993], [7.409, 7.385, 18.117], [10.498, 3.87, 17.862], [6.593, 5.558, 18.061], [7.89, 3.878, 17.727], [1.108, 9.252, 18.088], [4.856, 3.9, 22.991], [8.858, 0.402, 21.408], [10.25, 5.904, 19.146], [8.814, 2.154, 23.368], [8.859, 7.401, 21.408], [1.202, 2.09, 17.963], [4.909, 2.223, 19.507], [7.445, 2.152, 21.893], [2.381, 0.352, 17.789], [5.187, 4.031, 17.398], [7.756, 0.338, 17.755], [3.607, 0.403, 21.404], [6.33, 0.402, 21.601], [10.11, 0.401, 22.991], [1.079, 0.402, 21.597], [2.193, 5.654, 21.887], [3.764, 7.454, 19.277], [6.004, 2.151, 23.417], [7.446, 9.152, 21.89], [9.06, 0.421, 19.332], [6.332, 7.401, 21.6], [10.108, 3.902, 22.994], [8.813, 9.155, 23.366], [9.008, 7.504, 19.314], [3.605, 3.902, 21.406], [0.755, 5.652, 23.415], [9.321, 3.464, 16.007], [9.363, 1.994, 12.889], [2.49, 3.752, 17.853], [0.237, 0.108, 11.918], [6.846, 9.101, 16.002], [4.616, 4.233, 12.28], [2.16, 7.42, 17.887], [10.345, 0.373, 17.553], [9.875, 8.101, 17.408], [0.873, 2.666, 15.906], [8.794, 10.103, 15.944], [6.883, 7.546, 14.473], [9.196, 4.149, 14.008], [6.489, 9.112, 12.982], [2.771, 10.197, 12.183], [3.274, 7.653, 15.816], [6.702, 5.808, 16.083], [1.901, 3.926, 14.466], [6.372, 2.104, 17.984], [9.174, 8.002, 14.917]]}, "run_times": ["melt and quench of 2 cells with the learned potential PET-MAD, 64 runs (164 atoms): 2,312 to 5,777 s each on 4 vCPUs (AMD EPYC, Intel Xeon).", "r²SCAN relaxation in VASP, 128 runs (164 atoms): 1,114 to 4,416 s each on 16 vCPUs (AMD EPYC, Intel Xeon).", "HSE06 single point in VASP, 4 runs (164 atoms): 1,417 to 2,151 s each on 16 vCPUs (AMD EPYC)."]}